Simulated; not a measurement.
{"formula": "AgInF4", "space_group": "P2_1/c", "property": "Seebeck coefficient against doping and temperature", "of": {"carriers": "electrons"}, "method": {"name": "Boltzmann equation at a constant relaxation time, on r²SCAN's bands with spin–orbit coupling", "program": "Our DFT code and BoltzTraP2 26.3.1", "known_error": "In our only tests with gaps over 1 eV in r²SCAN, on three oxides and TiCoSb, whose gaps reach 2.2 eV, it fell short of all 14 measured coefficients, typically by a third."}, "notes": ["BoltzTraP2 interpolated the bands from 157 k-points that symmetry leaves distinct, and misses further points near the edges by about 1 meV.", "Each mass is that of one parabolic band with as many electrons and the same conductivity or Seebeck coefficient. Those are of the electrons alone, and count the undoped crystal's own among them.", "The values without an axis are for grains of all orientations side by side. In so low a symmetry the axes are the conductivity's principal ones, which are found anew at each doping and temperature.", "While one sign of carrier conducts, the coefficient depends on how the relaxation time changes with energy, and not on its length. The second set of values has scattering in proportion to the density of states, which in doped crystals missed measurements by more, nearly always falling short, and sometimes had the wrong sign.", "The highest power factor is sought among the dopings of 10¹⁷ to 10²¹ per cm³ that give the coefficient the carriers' own sign, and leave the Fermi level within 0.5 eV of the gap.", "Doping only moves the Fermi level in the static crystal's bands, which is crude at 10²¹ per cm³. Phonon drag and polarons are left out, and whether the crystal can be so doped or so heated isn't calculated.", "The remaining notes are on the crystal's structure and ground state.", "r²SCAN puts Cu's and Ag's filled d levels too high, so such a compound's gap is typically 1 to 2 eV too narrow, and can close."], "caution": "Some of these results are doubtful; see the notes after them.", "structure": {"cell": {"a": 5.882, "b": 5.336, "c": 5.649, "beta": 97.83}, "sites": [["Ag", "2a", 0, 0, 0], ["In", "2d", 0.5, 0, 0.5], ["F", "4e", 0.1866, 0.1479, 0.3856], ["F", "4e", 0.384, 0.6804, 0.2945]], "relaxed_in": "r²SCAN", "starting_structure": "a calculated one from the Open Quantum Materials Database"}, "values": {"net_doping_per_cm3": [1e+18, 1e+19, 1e+20, 1e+21], "seebeck_coefficient_microvolt_per_K": {"300 K": [-397, -207, -65, null], "600 K": [-487, -291, -118, null], "900 K": [-535, -343, -160, null]}, "seebeck_coefficient_with_scattering_by_density_of_states_microvolt_per_K": {"300 K": [-348, -165, -43, null], "600 K": [-440, -246, -85, null], "900 K": [-490, -296, -120, null]}, "seebeck_coefficient_by_axis_microvolt_per_K": {"best conducting": {"300 K": [-397, -207, -65, null], "600 K": [-486, -291, -118, null], "900 K": [-534, -343, -160, null]}, "second": {"300 K": [-397, -207, -65, null], "600 K": [-487, -291, -119, null], "900 K": [-535, -342, -159, null]}, "third": {"300 K": [-397, -207, -65, null], "600 K": [-487, -291, -118, null], "900 K": [-536, -343, -160, null]}}, "conductivity_over_relaxation_time_1e18_per_ohm_m_s": {"300 K": [0.059, 0.59, 5.8, null], "600 K": [0.058, 0.58, 5.7, null], "900 K": [0.059, 0.57, 5.6, null]}, "conductivity_over_relaxation_time_by_axis_1e18_per_ohm_m_s": {"best conducting": {"300 K": [0.061, 0.61, 5.9, null], "600 K": [0.06, 0.6, 5.8, null], "900 K": [0.06, 0.59, 5.8, null]}, "second": {"300 K": [0.061, 0.6, 5.9, null], "600 K": [0.06, 0.6, 5.8, null], "900 K": [0.06, 0.59, 5.8, null]}, "third": {"300 K": [0.056, 0.56, 5.5, null], "600 K": [0.055, 0.55, 5.4, null], "900 K": [0.056, 0.54, 5.3, null]}}, "undoped_seebeck_coefficient_microvolt_per_K": {"900 K": -608}, "undoped_seebeck_coefficient_with_scattering_by_density_of_states_microvolt_per_K": {"900 K": -644}, "undoped_seebeck_coefficient_by_axis_microvolt_per_K": {"best conducting": {"900 K": -580}, "second": {"900 K": -577}, "third": {"900 K": -674}}, "undoped_conductivity_over_relaxation_time_1e18_per_ohm_m_s": {"900 K": 0.01}, "undoped_conductivity_over_relaxation_time_by_axis_1e18_per_ohm_m_s": {"best conducting": {"900 K": 0.01}, "second": {"900 K": 0.01}, "third": {"900 K": 0.0092}}, "undoped_carriers_of_each_sign_per_cm3": {"900 K": 1.7e+17}, "fermi_level_above_the_conduction_band_bottom_eV": {"300 K": [-0.05, 0.02, 0.16, null], "600 K": [-0.16, -0.04, 0.15, null], "900 K": [-0.29, -0.11, 0.12, null]}, "conductivity_mass_in_electron_masses": {"300 K": [0.48, 0.48, 0.49, null], "600 K": [0.48, 0.48, 0.49, null], "900 K": [0.49, 0.49, 0.5, null]}, "seebeck_mass_in_electron_masses": {"300 K": [0.47, 0.47, 0.48, null], "600 K": [0.47, 0.47, 0.48, null], "900 K": [0.48, 0.48, 0.48, null]}, "highest_power_factor_over_relaxation_time_1e10_W_per_m_K2_s": {"300 K": 2.9, "600 K": 8.0, "900 K": 15}, "doping_at_that_power_factor_per_cm3": {"300 K": 3e+19, "600 K": 8e+19, "900 K": 1e+20}, "seebeck_coefficient_at_that_power_factor_microvolt_per_K": {"300 K": -132, "600 K": -133, "900 K": -133}, "gap_of_these_bands_eV": 1.16}, "ground_state": {"method": "r²SCAN", "program": "our DFT code", "energy_above_hull_meV_per_atom": 18, "magnetic_order": "none"}, "repeats": [{"of": "Boltzmann transport at a constant relaxation time", "report": ["Where the record gives no value, any figure that this repeat has for it isn't a value either.", "It rests on VASP's bands in r²SCAN, with spin–orbit coupling. Only the bands were repeated. Any amount by which they were moved apart is set by the first code's gaps, and is unchecked. The interpolation, the sums and what is assumed of the scattering are the same for both codes.", "The bands then have a gap of 1.16 eV.", "At the same dopings, the Seebeck coefficients in μV/K are −397, −207, −65 and none at 300 K; −487, −291, −118 and none at 600 K; −535, −343, −160 and none at 900 K.", "Undoped, the coefficient is −607 at 900 K.", "The doped conductivities over the relaxation time, in 10¹⁸/(Ω m s), are 0.059, 0.59, 5.8 and none at 300 K; 0.058, 0.58, 5.7 and none at 600 K; 0.059, 0.57, 5.6 and none at 900 K."], "run_times": {"this_calculation": ["BoltzTraP2, band interpolation and Boltzmann transport (12 atoms, 7 bands, 157 irreducible k-points): 7 s on 4 vCPUs (AMD EPYC).", "BoltzTraP2, band interpolation and search for valleys (12 atoms, 7 bands, 157 irreducible k-points): 3 s on 4 vCPUs (AMD EPYC)."]}}], "notes_on_the_results": {"notes": ["The bands have a gap of 1.16 eV, against a gap of 1.21 eV without spin–orbit coupling.", "Within 0.3 eV of their bottom, the conduction bands have minima at Γ (one valley).", "The undoped values hang on the gap, and the coefficient above all on the assumption that electrons and holes have the same relaxation time. At 300 and 600 K the gap is too wide for the sums to give them.", "A null Seebeck coefficient at one doping is where the Fermi level would lie over 0.5 eV beyond the gap, which wasn't calculated."]}, "run_times": {"this_property": ["Our DFT code, r²SCAN+SOC single point with band energies, 3 runs (12 atoms, 48 k-points): from 9 s (bands at 73 k-points) to 17 s (bands at 42 k-points) on 16 vCPUs, summing to 40 s.", "BoltzTraP2, band interpolation and Boltzmann transport (12 atoms, 7 bands, 157 irreducible k-points): 5 s on 4 vCPUs (AMD EPYC).", "BoltzTraP2, band interpolation and search for valleys (12 atoms, 7 bands, 157 irreducible k-points): 3 s on 4 vCPUs (AMD EPYC).", "Together these used 11 vCPU-minutes."]}}